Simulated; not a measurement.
{"formula": "Ca3Ag2", "space_group": "P4/mbm", "property": "electric field gradients and quadrupole couplings", "method": {"name": "r²SCAN", "program": "dft", "known_error": "In our tests on 74 crystals, 83 quadrupole couplings of various elements lay typically 10% from the measured ones, and within 25% four times in five, though small ones can be far off."}, "notes": ["The gradients are for atoms at rest. Vzz is the tensor's principal value of largest size. A coupling is the size of eQVzz/h, for the isotope's tabulated quadrupole moment Q (Stone, IAEA, INDC(NDS)-0833, 2021). A site's number counts its element's sites in the structure's order."], "caution": "Some of these results are doubtful; see the notes after them.", "values": {"sites": {"Ca1": {"Vzz_1e21_V_per_m2": 1.13, "asymmetry": 0.0, "Vzz_axis": "along c", "isotope": "43Ca", "quadrupole_coupling_size_MHz": 1.11, "highest_NQR_line_MHz": 0.238}, "Ca2": {"Vzz_1e21_V_per_m2": 1.4, "asymmetry": 0.5, "Vzz_axis": "at right angles to c", "isotope": "43Ca", "quadrupole_coupling_size_MHz": 1.38, "highest_NQR_line_MHz": 0.288}, "Ag": {"Vzz_1e21_V_per_m2": -3.87, "asymmetry": 0.25}}}, "structure": {"cell": {"a": 8.144, "c": 4.342}, "sites": [["Ca", "2a", 0, 0, 0], ["Ca", "4h", 0.1645, 0.6645, 0.5], ["Ag", "4g", 0.3742, 0.8742, 0]], "relaxed_in": "r²SCAN", "starting_structure": "a calculated one from the Open Quantum Materials Database"}, "ground_state": {"method": "r²SCAN", "program": "dft", "energy_above_hull_meV_per_atom": 2, "magnetic_order": "none"}, "notes_on_the_results": {"notes": ["At Ag, a coarser mesh of k-points may change the gradient by up to a quarter, or by 0.04 × 10²¹ V/m² where it is small."]}, "run_times": {"this_property": ["r²SCAN single point with electric field gradients, 2 runs (10 atoms): 8 s (648 k-points) and 13 s (1,274 k-points) on 16 vCPUs (AMD EPYC)."]}}